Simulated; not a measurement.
{"formula": "NaS2", "space_group": "I-42d", "property": "point defect", "of": {"defect": "As on S's site", "site": ["S", "16e", 0.1171, 0.6468, 0.6483]}, "method": {"name": "DD-RSH-CAM supercell at one k-point, with the atoms held where r²SCAN left them after a search in PBEsol, and corrected for its size", "program": "VASP 6.6.1, with our DFT code for the band gap and the permittivities, and pydefect 0.10.1 for the correction", "known_error": "Four deep acceptors' levels were 0.4 to 1.2 eV deeper than measured."}, "notes": ["Charges from +1 to −1 were calculated, in a supercell of 48 atoms whose images lie 9.6 Å apart. There, at one mean-value k-point, away from Γ, VASP relaxed eleven defect structures with PBEsol, and then, with r²SCAN, the best at each charge that the defect held. A relaxation stops, often at its first step in the second functional, once it is predicted to gain under 4 meV more in the first or 8 meV in the second, and that gain is counted. One that runs out of steps may have up to 50 meV left. The size correction (after Kumagai and Oba) uses a static permittivity of 8.0 to 8.7 by axis. Of two sites it is on the one that is lowest at a charge of −1, by 1.26 eV in PBEsol. Its other charges were started only there, and on another site its levels may differ.", "Only the nearest neighbours are listed, so longer bonds may be left out.", "The remaining notes are on the crystal's structure and ground state.", "The gap in r²SCAN is typically 20 to 30% too narrow, by our tests."], "caution": "Some of these results are doubtful; see the notes after them.", "structure": {"cell": {"a": 9.622, "c": 11.714}, "sites": [["Na", "8c", 0, 0, 0.1747], ["Na", "8d", 0.2708, 0.25, 0.125], ["S", "16e", 0.0325, 0.2531, 0.2968], ["S", "16e", 0.1171, 0.6468, 0.6483]], "relaxed_in": "r²SCAN", "starting_structure": "a measured one from the Crystallography Open Database"}, "values": {"host_band_gap_eV": 4.1, "stable_charges": [1, 0, -1], "transition_levels": [{"charges": "+1/0", "above_valence_band_eV": 1.38, "below_conduction_band_eV": 2.72}, {"charges": "0/-1", "above_valence_band_eV": 2.41, "below_conduction_band_eV": 1.68}]}, "ground_state": {"method": "r²SCAN", "program": "our DFT code", "energy_above_hull_meV_per_atom": 0, "magnetic_order": "none"}, "notes_on_the_results": {"notes": ["VASP then ran DD-RSH-CAM on three of the defect's structures and on the perfect cell, with the atoms held. Those are the states that were stable in r²SCAN or might become so, and the hybrid hasn't tested any other charge. The valence-band top is the perfect cell's highest level, moved by r²SCAN's step from its k-point to the true top, and the gap of 4.1 eV is DD-RSH-CAM's by our DFT code. DD-RSH-CAM's share of exact exchange falls from 100% at short range to 24% at long range, which is the inverse of the crystal's electronic permittivity, and is half way between at 0.4 Å.", "As the Fermi level rises through the gap, the defect's charge goes from +1 to 0, then −1. (+1/0) lies 1.38 eV above the valence-band top and 2.72 eV below the conduction-band bottom. (0/−1) lies 2.41 eV above the valence-band top and 1.68 eV below the conduction-band bottom.", "Counting from the valence-band top, the study from r²SCAN's energies, in HSE06's gap of 3.1 eV, has (+1/0) at 0.81 eV; (0/−1) at 1.74 eV. That puts (+1/0) 2.28 eV and (0/−1) 1.35 eV below HSE06's conduction-band bottom.", "At a charge of −1, it has 2 S at 2.23 to 2.28 Å, where S had 2 S at 2.07 Å. At a charge of 0, with one unpaired electron and 65% of the atoms' spin on one As, it has 2 S at 2.18 to 2.27 Å, where S had 2 S at 2.07 Å, and lies 0.3 Å off the site. At a charge of +1, it has 3 S at 2.13 to 2.35 Å, where S had 2 S at 2.07 Å, and lies 0.3 Å off the site, and one S atom has moved 0.9 Å towards the defect's site.", "At a charge of 0, DD-RSH-CAM leaves a force of 0.7 eV/Å, net of any in the perfect cell, on an atom, so that state might gain up to some tenths of an eV by relaxing."]}, "run_times": {"this_property": ["Our DFT code, r²SCAN DFPT permittivity and Born charges with their ground state (24 atoms, 3×3×3 k-mesh, further k-points of its own for the field's response): 29 s on 4 vCPUs (Intel Xeon 6975P-C).", "Our DFT code, RPA@r²SCAN dielectric matrix at one q-point with its ground state (24 atoms, 1 k-point, 2,262 empty bands, 100 eV screening cutoff): 67 s on 16 vCPUs (Intel Xeon).", "Our DFT code, DD-RSH-CAM single point (24 atoms, 16 k-points): 48 s on 16 vCPUs (AMD EPYC).", "Our DFT code, DD-RSH-CAM's screened stand-in single point with band energies (24 atoms, 16 k-points, bands at 5 k-points): 3.6 min on 16 vCPUs (Intel Xeon).", "Our DFT code, r²SCAN single point (24 atoms, 16 k-points): 11 s on 4 vCPUs (Intel Xeon).", "Our DFT code, HSE06 single point with band energies (24 atoms, 16 k-points, bands at 5 k-points): 3.3 min on 16 vCPUs (Intel Xeon).", "Our DFT code, r²SCAN single point with band energies (24 atoms, 45 k-points, bands at 4 k-points): 13 s on 4 vCPUs (Intel Xeon).", "Our DFT code, r²SCAN DFPT Γ-point phonons, permittivity and Born charges with their ground state (24 atoms, 3×3×3 k-mesh, further k-points of its own for the field's response): 56 s on 16 vCPUs (Intel Xeon).", "pydefect, finite-size charge corrections, 12 runs: 2 to 3 s each on 4 vCPUs (Intel Xeon), summing to 25 s.", "Its runs, timed or not, include those on the perfect crystal, and the semilocal search for the defect's structures."]}}